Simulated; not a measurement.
{"formula": "TiV2Ir5", "space_group": "Pbam", "property": "relaxed structure and formation energy", "method": {"name": "r²SCAN", "program": "dft", "known_error": "On magnetic metals in our tests, it missed measured formation enthalpies by 0.08 eV per atom and volumes by 2% on average. Its competing phases and elements may have used any of our builds. Put on one zero, their energies agreed within 0.13 meV per atom in nine of ten, but about one magnetic run in fifty ended in another state."}, "notes": ["A learned potential took the relaxation's first steps, and DFT finished it. No distortion of lower symmetry was looked for, except any that an order of spins or orbitals brings, so the crystal may be unstable against one.", "The values with spin–orbit coupling rest on a further run, with no atom moved and the spins started along c. All the others leave it out.", "The hull is built from a list of measured and predicted phases of these elements, in the same method. Most of those were relaxed by a learned potential and then loosely by DFT, which in a few left the potential's cell as it was.", "In our tests the cohesive energies of 22 transition metals missed by 0.4 eV per atom on average, and a compound carries its elements' errors in proportion.", "The states at the Fermi level are averaged over about 0.1 eV.", "A label such as Ir1 counts that element's sites, in the structure's order.", "The formation energy is relative to ω-Ti (lower in r²SCAN than its usual form), bcc V and fcc Ir.", "Our list of phases has no other structure of this formula, so none was compared."], "caution": "Some of these results are doubtful; see the notes after them.", "values": {"formation_energy_eV_per_atom": -0.609, "energy_above_hull_meV_per_atom": 85, "cohesive_energy_eV_per_atom": 6.81, "band_gap_eV": 0.0, "states_at_fermi_level_per_eV_per_atom": 0.68, "unenhanced_sommerfeld_coefficient_mJ_per_K2_per_mol_of_atoms": 1.61, "density_g_per_cm3": 16.31, "volume_Å3_per_atom": 14.14, "magnetic_order": "ferromagnetic", "kind_of_order_is_decided_in_this_method": true, "net_moment_μB_per_formula_unit": 0.89, "formation_energy_with_spin_orbit_eV_per_atom": -0.607, "band_gap_with_spin_orbit_eV": 0.0, "states_at_fermi_level_with_spin_orbit_per_eV_per_atom": 0.71, "dimensions_of_bonding": 3, "is_polar": false, "nearest_neighbours_Å": {"V–Ir": 2.58, "Ti–Ir": 2.67}, "neighbours": {"Ti": "8 Ir (4 at 2.67, 2 at 2.70 and 2 at 2.71 Å) and 4 V at 2.89 Å [cuboctahedron]", "V": "10 Ir at 2.58 to 2.85 Å and 2 Ti at 2.89 Å [cuboctahedron]", "Ir1": "4 V at 2.68 Å, 6 Ir (2 at 2.71 and 4 at 2.75 Å) and 2 Ti at 2.71 Å [cuboctahedron]", "Ir2": "4 V (2 at 2.62 and 2 at 2.71 Å), 1 Ti at 2.70 Å and 7 Ir (5 at 2.71 and 2 at 2.74 Å) [cuboctahedron]", "Ir3": "4 V at 2.58 to 2.85 Å, 2 Ti at 2.67 Å and 6 Ir (2 at 2.71, 2 at 2.74 and 2 at 2.75 Å) [cuboctahedron]"}, "shortest_distances_of_other_pairs_Å": {"V–V": 3.66, "Ti–Ti": 3.86}, "lowest_mixture_of_other_formulas": [{"formula": "TiIr3", "space_group": "Pm-3m", "share_of_atoms": 0.5, "formation_energy_eV_per_atom": -0.782, "structure_is_from": "the Materials Project"}, {"formula": "VIr", "space_group": "Cmmm", "share_of_atoms": 0.5, "formation_energy_eV_per_atom": -0.605, "structure_is_from": "the Materials Project"}], "energy_above_that_mixture_meV_per_atom": 85}, "structure": {"cell": {"a": 5.423, "b": 10.805, "c": 3.86}, "sites": [["Ti", "2a", 0, 0, 0], ["V", "4h", 0.2107, 0.3641, 0.5], ["Ir", "2c", 0, 0.5, 0], ["Ir", "4g", 0.0216, 0.7505, 0], ["Ir", "4h", 0.2348, 0.1232, 0.5]], "relaxed_in": "r²SCAN", "before_relaxation": {"source": "a calculated one from the Alexandria database", "space_group": "Pbam", "cell": {"a": 5.455, "b": 10.881, "c": 3.886}, "sites": [["Ti", "2a", 0, 0, 0], ["V", "4h", 0.2109, 0.364, 0.5], ["Ir", "2c", 0, 0.5, 0], ["Ir", "4g", 0.0204, 0.7501, 0], ["Ir", "4h", 0.2336, 0.1228, 0.5]]}}, "notes_on_the_results": {"notes": ["DFT often gives a metal weak moments that the real one lacks, so this one's may not be real."]}, "run_times": {"relaxation_and_ground_state": ["The learned potential PET-OMat, first guess at the structure, which DFT may not use (16 atoms): 7 s on 4 vCPUs (Intel Xeon).", "r²SCAN single point, 2 runs (16 atoms): 33 s (48 k-points, spin-polarised) and 47 s (210 k-points, light settings) on 4 vCPUs (Intel Xeon).", "r²SCAN single point, 10 runs (spin-polarised): from 9 s (16 atoms, 192 k-points, light settings) to 3.1 min (32 atoms, 210 k-points) on 16 vCPUs, summing to 9.3 min.", "r²SCAN relaxation, 2 runs (spin-polarised): 15 s (16 atoms, 180 k-points, 5 steps) and 2.9 min (32 atoms, 96 k-points, 4 steps) on 16 vCPUs.", "r²SCAN single point, 6 runs (spin-polarised, light settings): from 2.2 min (32 atoms, 108 k-points) to 14 min (32 atoms, 96 k-points) on 16 vCPUs (Intel Xeon), summing to 36 min.", "r²SCAN single point with band energies (16 atoms, 420 k-points, bands at 195 k-points, spin-polarised): 63 s on 16 vCPUs (Intel Xeon).", "r²SCAN single point with density of states (16 atoms, 108 k-points, 864-point k-mesh for the density of states, spin-polarised): 41 s on 16 vCPUs (Intel Xeon).", "r²SCAN+SOC single point with density of states (16 atoms, 108 k-points, 864-point k-mesh for the density of states): 3.9 min on 16 vCPUs (Intel Xeon).", "Together these used 14 vCPU-hours."]}}